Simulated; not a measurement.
{"formula": "Ba3MgNb2O9", "space_group": "P-3m1", "property": "Bader charges", "method": {"name": "r²SCAN, with Bader's analysis of the density", "program": "our DFT code", "known_error": "In our tests on over 100 crystals, our DFT code's and VASP's mean charges of an element differed by 0.01 e in the median, and by about 0.3 e at most, in perchlorates, where our DFT code's match a calculation with all the electrons."}, "notes": ["A Bader charge is not an oxidation state: in a salt it's usually smaller, and in an alloy it also counts how the atoms share the space.", "Our own script averages the atoms' charges, and gives any maximum of the density on a bond between two like atoms of a non-metal or metalloid to those atoms.", "The remaining notes are on the crystal's structure and ground state.", "In a wide-gap oxide of Ti, V, Nb, Ta, Mo or W, the gap in r²SCAN is typically 0 to 15% below the measured edge of absorption, by our tests."], "values": {"mean_charges_e": {"Ba": 1.59, "Mg": 1.77, "Nb": 2.81, "O": -1.35}, "mean_basin_volumes_Å3": {"Ba": 21.4, "Mg": 4.7, "Nb": 8.9, "O": 13.2}}, "structure": {"cell": {"a": 5.785, "c": 7.1}, "sites": [["Ba", "1a", 0, 0, 0], ["Ba", "2d", "1/3", "2/3", 0.3331], ["Mg", "1b", 0, 0, 0.5], ["Nb", "2d", "1/3", "2/3", 0.8211], ["O", "3e", 0.5, 0, 0], ["O", "6i", 0.1718, 0.8282, 0.6745]], "relaxed_in": "r²SCAN", "starting_structure": "a measured one from the Crystallography Open Database"}, "ground_state": {"method": "r²SCAN", "program": "our DFT code", "energy_above_hull_meV_per_atom": 0, "magnetic_order": "none"}, "run_times": {"this_property": ["Our DFT code, r²SCAN single point with Bader charges (15 atoms, 243 k-points): 10 s on 4 vCPUs (AMD EPYC)."]}}